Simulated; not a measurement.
{"formula": "Cs(O2)4", "space_group": "C2/m", "property": "a calculation that gave no result", "of": {"calculation": "the phonons' Boltzmann equation", "settings": {"functional": "r2SCAN", "temperature": 300, "grain": 100}}, "method": {"name": "the phonons' Boltzmann equation, for the crystal as relaxed in r²SCAN", "program": "dft"}, "notes": ["The remaining notes are on the crystal's structure and ground state.", "r²SCAN can give a metal moments that are too large, or that the real one lacks, and can choose the wrong order."], "caution": "The crystal's structure or ground state is in some doubt; see the notes after the results.", "structure": {"cell": {"a": 8.828, "b": 6.912, "c": 5.983, "beta": 124.32}, "sites": [["Cs", "2a", 0, 0, 0], ["O", "8j", 0.046, 0.4112, 0.7703], ["O", "8j", 0.2021, 0.0896, 0.662]], "relaxed_in": "r²SCAN", "starting_structure": "a guess, made by putting other elements into another crystal's structure, and relaxing or resizing it with learned potentials"}, "ground_state": {"method": "r²SCAN", "program": "dft", "energy_above_hull_meV_per_atom": 0, "magnetic_order": "antiferromagnetic", "kind_of_order_is_decided_in_this_method": false}, "notes_on_the_results": {"notes": ["The conductivity isn't settled, since in 4 of the 39 pairs of displaced supercells the electrons settled with other magnetic moments than the crystal's at rest. The supercells have other k-points and another smearing than the ground state, which can change a metal's moments too.", "The remaining notes are on the crystal's structure and ground state.", "The crystal's relaxation began in space group C2 with 9 atoms in the primitive cell, and ended within 0.03 Å of the higher symmetry of space group C2/m.", "The magnetic order is undecided, since the lowest states are too close to rank with confidence.", "The crystal's O₂ or O₃ groups have unpaired electrons, which r²SCAN spreads into a band. The superoxides of K, Rb and Cs are really insulators (Kováčik et al., 2012, arXiv:1206.1423), and this crystal may well be one too."]}, "run_times": {"this_calculation": ["Drawing of randomly displaced supercells: 3 s on 4 vCPUs (Intel Xeon).", "r²SCAN single point, 82 runs (spin-polarised): from 20 s (54 atoms, 18 k-points) to 5.0 min (90 atoms, 16 k-points) on 16 vCPUs, summing to 2.0 h.", "Together these used 32 vCPU-hours."]}}